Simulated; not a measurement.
{"formula": "Cr4InGaN2", "space_group": "P-6m2", "property": "band gap", "method": {"name": "HSE06, without phonons or spin–orbit coupling", "program": "dft", "known_error": "In our tests HSE06 left no gap in two magnets that are measured to have one of about 1 eV or more."}, "notes": ["The calculation keeps the crystal's symmetry, so it could miss a gap that needs orbitals or charges to order, or atoms to pair.", "The remaining notes are on the crystal's structure and ground state.", "r²SCAN can give a metal moments that are too large, or that the real one lacks, and can choose the wrong order.", "r²SCAN's large moments on Cr made several metals' volumes over 5% too large in our tests."], "caution": "The crystal's structure or ground state is in some doubt; see the notes after the results.", "values": {"band_gap_eV": 0.0}, "structure": {"cell": {"a": 2.942, "c": 13.347}, "sites": [["Cr", "2g", 0, 0, 0.3453], ["Cr", "2h", "1/3", "2/3", 0.1736], ["In", "1a", 0, 0, 0], ["Ga", "1d", "1/3", "2/3", 0.5], ["N", "2i", "2/3", "1/3", 0.2629]], "relaxed_in": "r²SCAN", "starting_structure": "a calculated one from the Open Quantum Materials Database"}, "ground_state": {"method": "r²SCAN", "program": "dft", "energy_above_hull_meV_per_atom": 84, "band_gap_eV": 0.0, "magnetic_order": "antiferromagnetic"}, "notes_on_the_results": {"notes": ["The valence and conduction bands overlap, by at least 0.34 eV.", "The remaining notes are on the crystal's structure and ground state.", "In its magnetic order, a distortion strains the crystal by up to 2.4% and shifts atoms by up to 0.08 Å, which is averaged out in the structure that is given."]}, "run_times": {"this_property": ["HSE06 single point with band energies (16 atoms, 72 k-points, bands at 10 k-points, spin-polarised): 3.2 min on 16 vCPUs (Intel Xeon).", "PBEsol+U single point, 2 runs (16 atoms, 18 k-points, spin-polarised): 9 to 13 s each on 4 vCPUs (Intel Xeon).", "PBEsol+U search for the lowest filling of the orbitals (16 atoms, 18 k-points, spin-polarised, light settings): 56 s on 4 vCPUs (Intel Xeon).", "HSE06 single point (16 atoms, 72 k-points, spin-polarised): 1.8 min on 16 vCPUs (Intel Xeon).", "Together these used 85 vCPU-minutes."]}}